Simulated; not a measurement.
{"series": "Core levels after adsorption of InMe3 on NHx-ended silicon nitride", "what_changes": "its form and face", "about": "These values are gathered from the members' own records, and the series may have further members that aren't given here. A pair of members is compared in the methods that have both. The methods disagree on it if two put it in opposite orders, each by more than any stated margin, and it's otherwise too close to tell if one is within that margin. Signs are counted likewise. A percentage is null where the mean size is within the margin. Agreement between methods doesn't show that they're right.", "quantities": [{"quantity": "In 3d5/2 binding energy from the clean face's vacuum level, in eV", "methods_and_checks": ["Plane-wave PAW DFT in VASP 6.6.1, as the difference of total energies with and without a core hole, corrected on a surface for the hole's periodic images. Each functional takes the same structure, which r²SCAN+rVV10 in our DFT code relaxed, mostly from a learned potential's proposal. Each element's binding energies are tied to one measured line, so the functionals' agreement on their size shows little, and it's their changes between members that test them. The runs have a frozen core, and on our test molecules r²SCAN's 2p shifts of Al, Si, P and S were on average 6 to 7% larger than all-electron PySCF's, by up to 0.6 eV, and some metals' were off by as large a share or more. A small shift whose initial- and final-state parts nearly cancel can be off by a larger one. A member with unlike atoms of an element gives the sort that its note names. Unless the quantity names an element, that atom can be of another element from one member to the next, as the one that binds comes first. Outside metals each face has its own zero, its vacuum level, so a change of binding energy between faces includes that of their potentials, and spectra wouldn't show it as it stands. Members can differ in their site and coverage, and their own records have the known errors."], "members": [{"member": "β-Si₃N₄(0001) with 6.0 NH₂ and 6.0 NH per nm²", "note": "3d5/2 of In in InMe3, bonded to 3 C, and to N of the surface; its sort is unchecked against measurements", "r²SCAN": 447.66, "HSE06": 447.65, "PBEsol": 447.64}, {"member": "β-Si₃N₄(10-10) with 4.5 NH₂ and 4.5 NH per nm²", "note": "3d5/2 of In in InMe3, bonded to 3 C, and to N of the surface; its sort is unchecked against measurements", "r²SCAN": 448.02, "HSE06": 448.0, "PBEsol": 447.99}, {"member": "amorphous Si₃N₄ with 4.3 NH₂ and 4.3 NH per nm²", "note": "3d5/2 of In in InMe3, bonded to 3 C, and to N of the surface; its sort is unchecked against measurements", "r²SCAN": 447.88, "HSE06": 447.86, "PBEsol": 447.85}], "agreement": {"margin": 0.1, "all methods": {"on_each_member's_sign": {"agree": 3, "disagree": 0}, "on_each_pair's_order": {"agree": 3, "disagree": 0}}, "HSE06 against r²SCAN": {"on_each_member's_sign": {"agree": 3, "disagree": 0}, "on_each_pair's_order": {"agree": 3, "disagree": 0}, "mean_difference": -0.0167, "mean_absolute_difference_as_percent_of_the_mean_size": 0.0, "mean_absolute_difference_in_changes_between_members_as_percent_of_their_mean_size": 2.8}, "PBEsol against r²SCAN": {"on_each_member's_sign": {"agree": 3, "disagree": 0}, "on_each_pair's_order": {"agree": 3, "disagree": 0}, "mean_difference": -0.0267, "mean_absolute_difference_as_percent_of_the_mean_size": 0.0, "mean_absolute_difference_in_changes_between_members_as_percent_of_their_mean_size": 2.8}}}, {"quantity": "shift from free InMe3's In bonded to 3 C, in eV", "methods_and_checks": ["Plane-wave PAW DFT in VASP 6.6.1, as the difference of total energies with and without a core hole, corrected on a surface for the hole's periodic images. Each functional takes the same structure, which r²SCAN+rVV10 in our DFT code relaxed, mostly from a learned potential's proposal. Each element's binding energies are tied to one measured line, so the functionals' agreement on their size shows little, and it's their changes between members that test them. The runs have a frozen core, and on our test molecules r²SCAN's 2p shifts of Al, Si, P and S were on average 6 to 7% larger than all-electron PySCF's, by up to 0.6 eV, and some metals' were off by as large a share or more. A small shift whose initial- and final-state parts nearly cancel can be off by a larger one. A member with unlike atoms of an element gives the sort that its note names. Unless the quantity names an element, that atom can be of another element from one member to the next, as the one that binds comes first. Outside metals each face has its own zero, its vacuum level, so a change of binding energy between faces includes that of their potentials, and spectra wouldn't show it as it stands. Members can differ in their site and coverage, and their own records have the known errors."], "members": [{"member": "β-Si₃N₄(0001) with 6.0 NH₂ and 6.0 NH per nm²", "note": "3d5/2 of In in InMe3, bonded to 3 C, and to N of the surface; counted from free InMe3's In bonded to 3 C; its sort is unchecked against measurements", "r²SCAN": -2.84, "HSE06": -2.85, "PBEsol": -2.86}, {"member": "β-Si₃N₄(10-10) with 4.5 NH₂ and 4.5 NH per nm²", "note": "3d5/2 of In in InMe3, bonded to 3 C, and to N of the surface; counted from free InMe3's In bonded to 3 C; its sort is unchecked against measurements", "r²SCAN": -2.48, "HSE06": -2.49, "PBEsol": -2.51}, {"member": "amorphous Si₃N₄ with 4.3 NH₂ and 4.3 NH per nm²", "note": "3d5/2 of In in InMe3, bonded to 3 C, and to N of the surface; counted from free InMe3's In bonded to 3 C; its sort is unchecked against measurements", "r²SCAN": -2.62, "HSE06": -2.63, "PBEsol": -2.65}], "agreement": {"margin": 0.1, "all methods": {"on_each_member's_sign": {"agree": 3, "disagree": 0}, "on_each_pair's_order": {"agree": 3, "disagree": 0}}, "HSE06 against r²SCAN": {"on_each_member's_sign": {"agree": 3, "disagree": 0}, "on_each_pair's_order": {"agree": 3, "disagree": 0}, "mean_difference": -0.01, "mean_absolute_difference_as_percent_of_the_mean_size": 0.4, "mean_absolute_difference_in_changes_between_members_as_percent_of_their_mean_size": 0.0}, "PBEsol against r²SCAN": {"on_each_member's_sign": {"agree": 3, "disagree": 0}, "on_each_pair's_order": {"agree": 3, "disagree": 0}, "mean_difference": -0.0267, "mean_absolute_difference_as_percent_of_the_mean_size": 1.0, "mean_absolute_difference_in_changes_between_members_as_percent_of_their_mean_size": 2.8}}}, {"quantity": "C 1s binding energy from the clean face's vacuum level, in eV", "methods_and_checks": ["Plane-wave PAW DFT in VASP 6.6.1, as the difference of total energies with and without a core hole, corrected on a surface for the hole's periodic images. Each functional takes the same structure, which r²SCAN+rVV10 in our DFT code relaxed, mostly from a learned potential's proposal. Each element's binding energies are tied to one measured line, so the functionals' agreement on their size shows little, and it's their changes between members that test them. The runs have a frozen core, and on our test molecules r²SCAN's 2p shifts of Al, Si, P and S were on average 6 to 7% larger than all-electron PySCF's, by up to 0.6 eV, and some metals' were off by as large a share or more. A small shift whose initial- and final-state parts nearly cancel can be off by a larger one. A member with unlike atoms of an element gives the sort that its note names. Unless the quantity names an element, that atom can be of another element from one member to the next, as the one that binds comes first. Outside metals each face has its own zero, its vacuum level, so a change of binding energy between faces includes that of their potentials, and spectra wouldn't show it as it stands. Members can differ in their site and coverage, and their own records have the known errors."], "members": [{"member": "β-Si₃N₄(0001) with 6.0 NH₂ and 6.0 NH per nm²", "note": "1s of C in InMe3, bonded to 3 H and In; its sort is unchecked against measurements", "r²SCAN": 287.17, "HSE06": 287.2, "PBEsol": 287.27}, {"member": "β-Si₃N₄(10-10) with 4.5 NH₂ and 4.5 NH per nm²", "note": "1s of C in InMe3, bonded to 3 H and In; the mean of 1 at 287.53 and 2 at 287.65 in r²SCAN; its sort is unchecked against measurements", "r²SCAN": 287.61, "HSE06": 287.63, "PBEsol": 287.7}, {"member": "amorphous Si₃N₄ with 4.3 NH₂ and 4.3 NH per nm²", "note": "1s of C in InMe3, bonded to 3 H and In; its sort is unchecked against measurements", "r²SCAN": 287.34, "HSE06": 287.36, "PBEsol": 287.42}], "agreement": {"margin": 0.1, "all methods": {"on_each_member's_sign": {"agree": 3, "disagree": 0}, "on_each_pair's_order": {"agree": 3, "disagree": 0}}, "HSE06 against r²SCAN": {"on_each_member's_sign": {"agree": 3, "disagree": 0}, "on_each_pair's_order": {"agree": 3, "disagree": 0}, "mean_difference": 0.0233, "mean_absolute_difference_as_percent_of_the_mean_size": 0.0, "mean_absolute_difference_in_changes_between_members_as_percent_of_their_mean_size": 2.3}, "PBEsol against r²SCAN": {"on_each_member's_sign": {"agree": 3, "disagree": 0}, "on_each_pair's_order": {"agree": 3, "disagree": 0}, "mean_difference": 0.09, "mean_absolute_difference_as_percent_of_the_mean_size": 0.0, "mean_absolute_difference_in_changes_between_members_as_percent_of_their_mean_size": 4.5}}}, {"quantity": "shift from free InMe3's C bonded to 3 H and In, in eV", "methods_and_checks": ["Plane-wave PAW DFT in VASP 6.6.1, as the difference of total energies with and without a core hole, corrected on a surface for the hole's periodic images. Each functional takes the same structure, which r²SCAN+rVV10 in our DFT code relaxed, mostly from a learned potential's proposal. Each element's binding energies are tied to one measured line, so the functionals' agreement on their size shows little, and it's their changes between members that test them. The runs have a frozen core, and on our test molecules r²SCAN's 2p shifts of Al, Si, P and S were on average 6 to 7% larger than all-electron PySCF's, by up to 0.6 eV, and some metals' were off by as large a share or more. A small shift whose initial- and final-state parts nearly cancel can be off by a larger one. A member with unlike atoms of an element gives the sort that its note names. Unless the quantity names an element, that atom can be of another element from one member to the next, as the one that binds comes first. Outside metals each face has its own zero, its vacuum level, so a change of binding energy between faces includes that of their potentials, and spectra wouldn't show it as it stands. Members can differ in their site and coverage, and their own records have the known errors."], "members": [{"member": "β-Si₃N₄(0001) with 6.0 NH₂ and 6.0 NH per nm²", "note": "1s of C in InMe3, bonded to 3 H and In; counted from free InMe3's C bonded to 3 H and In; its sort is unchecked against measurements", "r²SCAN": -2.18, "HSE06": -2.19, "PBEsol": -2.2}, {"member": "β-Si₃N₄(10-10) with 4.5 NH₂ and 4.5 NH per nm²", "note": "1s of C in InMe3, bonded to 3 H and In; the mean of 1 at -1.82 and 2 at -1.70 in r²SCAN; counted from free InMe3's C bonded to 3 H and In; its sort is unchecked against measurements", "r²SCAN": -1.74, "HSE06": -1.76, "PBEsol": -1.77}, {"member": "amorphous Si₃N₄ with 4.3 NH₂ and 4.3 NH per nm²", "note": "1s of C in InMe3, bonded to 3 H and In; counted from free InMe3's C bonded to 3 H and In; its sort is unchecked against measurements", "r²SCAN": -2.01, "HSE06": -2.03, "PBEsol": -2.06}], "agreement": {"margin": 0.1, "all methods": {"on_each_member's_sign": {"agree": 3, "disagree": 0}, "on_each_pair's_order": {"agree": 3, "disagree": 0}}, "HSE06 against r²SCAN": {"on_each_member's_sign": {"agree": 3, "disagree": 0}, "on_each_pair's_order": {"agree": 3, "disagree": 0}, "mean_difference": -0.0167, "mean_absolute_difference_as_percent_of_the_mean_size": 0.8, "mean_absolute_difference_in_changes_between_members_as_percent_of_their_mean_size": 2.3}, "PBEsol against r²SCAN": {"on_each_member's_sign": {"agree": 3, "disagree": 0}, "on_each_pair's_order": {"agree": 3, "disagree": 0}, "mean_difference": -0.0333, "mean_absolute_difference_as_percent_of_the_mean_size": 1.7, "mean_absolute_difference_in_changes_between_members_as_percent_of_their_mean_size": 6.8}}}, {"quantity": "shift from the substrate's own line, of a surface atom that the species has changed, in eV", "methods_and_checks": ["Plane-wave PAW DFT in VASP 6.6.1, as the difference of total energies with and without a core hole, corrected on a surface for the hole's periodic images. Each functional takes the same structure, which r²SCAN+rVV10 in our DFT code relaxed, mostly from a learned potential's proposal. Each element's binding energies are tied to one measured line, so the functionals' agreement on their size shows little, and it's their changes between members that test them. The runs have a frozen core, and on our test molecules r²SCAN's 2p shifts of Al, Si, P and S were on average 6 to 7% larger than all-electron PySCF's, by up to 0.6 eV, and some metals' were off by as large a share or more. A small shift whose initial- and final-state parts nearly cancel can be off by a larger one. A member with unlike atoms of an element gives the sort that its note names. Unless the quantity names an element, that atom can be of another element from one member to the next, as the one that binds comes first. Outside metals each face has its own zero, its vacuum level, so a change of binding energy between faces includes that of their potentials, and spectra wouldn't show it as it stands. Members can differ in their site and coverage, and their own records have the known errors."], "members": [{"member": "β-Si₃N₄(0001) with 6.0 NH₂ and 6.0 NH per nm²", "note": "1s of surface N bonded to 2 H and Si, and to In of the species; its sort is unchecked against measurements", "r²SCAN": 1.97, "HSE06": 1.98, "PBEsol": 1.82}, {"member": "β-Si₃N₄(10-10) with 4.5 NH₂ and 4.5 NH per nm²", "note": "1s of surface N bonded to 2 H and Si, and to In of the species; its sort is unchecked against measurements", "r²SCAN": 1.08, "HSE06": 1.05, "PBEsol": 0.96}, {"member": "amorphous Si₃N₄ with 4.3 NH₂ and 4.3 NH per nm²", "note": "1s of surface N bonded to 2 H and Si, and to In of the species; its sort is unchecked against measurements", "r²SCAN": 1.83, "HSE06": 1.8, "PBEsol": 1.64}], "agreement": {"margin": 0.1, "all methods": {"on_each_member's_sign": {"agree": 3, "disagree": 0}, "on_each_pair's_order": {"agree": 3, "disagree": 0}}, "HSE06 against r²SCAN": {"on_each_member's_sign": {"agree": 3, "disagree": 0}, "on_each_pair's_order": {"agree": 3, "disagree": 0}, "mean_difference": -0.0167, "mean_absolute_difference_as_percent_of_the_mean_size": 1.4, "mean_absolute_difference_in_changes_between_members_as_percent_of_their_mean_size": 4.5}, "PBEsol against r²SCAN": {"on_each_member's_sign": {"agree": 3, "disagree": 0}, "on_each_pair's_order": {"agree": 3, "disagree": 0}, "mean_difference": -0.153, "mean_absolute_difference_as_percent_of_the_mean_size": 9.4, "mean_absolute_difference_in_changes_between_members_as_percent_of_their_mean_size": 7.9}}}]}